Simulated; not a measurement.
{"material": "amorphous Al₇₂B₂₃Ca₅ oxide", "family": "silicate glasses and oxynitrides", "design": {"base": "Al", "second": "Ca", "second_percent": 5, "third": "B", "third_percent": 23, "fourth": null, "fourth_percent": 0, "nitrogen": 0}, "nominal_atomic_percent": {"Al": 29.09, "B": 9.29, "Ca": 2.02, "O": 59.6}, "method": "One cell of this glass, which learned potentials quenched from the melt and DFT then relaxed. One cell's values scatter about the glass's. Springs kept the hot anions from pairing. So fast a quench leaves more disorder than a real glass has, and the composition may really crystallise or unmix. VASP then calculated the cells in r²SCAN+rVV10 at one k-point, without spin. A cell counts as relaxed if no force is over 0.15 eV/Å. A learned potential proposes how the ions follow a strain or a field, and directions in which it slides are pinned. That can leave one cell's modulus a fifth too high. The moduli are Voigt's averages, an upper bound. Neighbours are counted within 1.32 times the cation's usual distance to its three nearest anions, and their means are over the cations. The mean bond length averages each kind of bond's median. The formation energy is from the elements' crystals and molecules, whose runs had their own cutoff and k-meshes, with no correction. The electrons' responses are plain r²SCAN's. The spectrum is of independent electrons on a finer mesh, with the empty bands raised by HSE06's shift. Tauc's line is fitted where α is 30,000 to 200,000 per cm, and no gap is given where it ends well below the cells' lowest transitions. The index is at 633 nm, from ε∞ in a finite field, with that spectrum's dispersion.", "check_against_measurements": {"summary": "Against measurements on dense films and bulk glasses of oxides and oxynitrides, this method's mean error, and its root-mean-square error in a change, were: density 1% low and 5% (45 cases); Young's modulus 18% low and 21% (29 cases); index 1% high and 3% (34 cases); dielectric constant κ 3% low and 37% (76 cases); Tauc gap 13% low and 23% (31 cases, and 1 with no value). Over amorphous materials of all sorts, they were 1% high and 2% for 50 bond lengths, and 1% high and 13% for 53 coordination numbers. No formation energy or thermal conductivity was compared.", "properties": {"density": {"bar": "met", "least_change_taken_as_resolved": "12%"}, "Young's modulus": {"bar": "missed, with an error in a change of 21% (23% among films), against a bar of 11% and 64% for predicting no change", "least_change_taken_as_resolved": "26%"}, "refractive index": {"bar": "missed, with an error in a change of 4.1% among films, against a bar of 3.5% and 19% for predicting no change", "least_change_taken_as_resolved": "7%"}, "dielectric constant κ": {"bar": "missed, with an error in a change of 37% (45% among films), against a bar of 15% and 90% for predicting no change", "least_change_taken_as_resolved": "45%"}, "Tauc gap": {"bar": "missed, with an error in a change of 23%, against a bar of 9% and 39% for predicting no change", "least_change_taken_as_resolved": "26%"}, "mean bond length": {"bar": "missed, with an error in a change of 2.7% among films, against a bar of 2% and 22% for predicting no change", "least_change_taken_as_resolved": "4%"}, "mean coordination number": {"bar": "missed, with an error in a change of 13% (15% among films), against a bar of 10% and 69% for predicting no change", "least_change_taken_as_resolved": "17%"}}}, "atoms_in_the_cell": {"Al": 29, "B": 9, "Ca": 2, "O": 59}, "density_g_per_cm3": 2.86, "youngs_modulus_gpa": 118.3, "mean_coordination": 4.3, "mean_bond_length_angstrom": 1.806, "formation_energy_ev_per_atom": -3.056, "static_dielectric_constant": 7.675, "refractive_index": 1.633, "tauc_gap_ev": 5.938, "bulk_modulus_gpa": 83.93, "shear_modulus_gpa": 46.756, "electronic_dielectric_constant": 2.628, "hse06_gap_between_levels_at_gamma_ev": 5.381, "failures": [], "structure_from_the_learned_potential": {"cubic_cell_side_angstrom": 10.338, "positions_angstrom": {"Al": [[9.464, 7.546, 0.635], [1.861, 6.578, 1.934], [5.786, 5.74, 7.228], [5.081, 1.58, 9.078], [9.051, 5.307, 1.868], [10.308, 3.465, 3.887], [6.946, 8.06, 6.156], [3.781, 3.899, 7.338], [9.872, 1.093, 5.065], [0.143, 2.137, 1.63], [7.917, 8.729, 3.065], [0.641, 3.337, 9.251], [3.036, 2.196, 0.864], [8.017, 5.326, 4.991], [4.875, 9.392, 7.286], [3.979, 7.093, 8.75], [6.766, 5.749, 10.28], [7.881, 1.502, 2.58], [5.757, 3.046, 0.98], [9.336, 8.933, 8.622], [2.227, 9.232, 8.265], [4.453, 9.639, 0.346], [6.467, 4.341, 3.055], [8.255, 1.792, 9.625], [0.912, 6.473, 8.336], [8.14, 3.936, 8.082], [0.505, 9.469, 2.845], [6.955, 0.916, 6.688], [9.33, 9.1, 5.962]], "B": [[4.264, 6.508, 0.872], [3.201, 8.804, 2.945], [7.109, 8.826, 0.58], [2.521, 2.132, 3.475], [0.405, 0.784, 8.794], [1.934, 2.693, 5.637], [10.047, 5.331, 6.113], [4.016, 5.461, 3.027], [6.109, 3.246, 5.601]], "Ca": [[5.033, 0.429, 3.973], [2.018, 8.169, 5.617]], "O": [[3.852, 8.872, 9.218], [6.167, 9.674, 0.176], [8.789, 1.589, 1.044], [2.755, 1.9, 4.826], [5.187, 6.65, 10.165], [4.704, 6.298, 2.122], [4.136, 3.514, 0.781], [0.541, 2.506, 5.463], [9.739, 3.776, 2.19], [3.957, 2.595, 8.355], [3.956, 9.135, 1.895], [8.23, 8.195, 4.767], [0.514, 6.272, 6.568], [9.356, 0.43, 8.96], [9.487, 8.59, 2.198], [2.674, 5.645, 3.171], [3.561, 8.971, 4.206], [2.957, 6.658, 0.514], [9.908, 5.017, 4.741], [1.463, 2.925, 3.096], [8.238, 8.442, 7.304], [8.606, 0.434, 6.057], [0.724, 1.941, 8.198], [2.346, 7.43, 8.022], [0.183, 6.339, 1.615], [7.628, 2.291, 7.74], [5.787, 0.394, 8.003], [6.902, 5.158, 8.576], [4.152, 5.506, 7.944], [7.864, 5.538, 3.222], [4.827, 4.6, 3.662], [3.354, 1.613, 2.563], [0.334, 9.045, 7.173], [5.406, 4.072, 6.442], [8.927, 4.824, 6.759], [4.011, 0.947, 0.038], [8.398, 6.114, 0.44], [0.79, 0.604, 2.119], [1.859, 8.259, 2.708], [0.182, 9.784, 4.613], [5.965, 1.905, 5.555], [2.374, 3.717, 6.339], [6.585, 4.564, 1.205], [6.5, 2.136, 10.028], [8.268, 8.668, 10.147], [6.836, 6.303, 5.883], [1.342, 2.625, 0.396], [9.165, 2.007, 3.755], [9.155, 3.401, 9.43], [7.278, 0.007, 3.187], [7.086, 3.83, 4.804], [1.287, 10.226, 9.309], [6.434, 2.535, 2.565], [7.0, 8.066, 1.721], [10.314, 7.585, 9.38], [3.201, 9.658, 6.864], [5.393, 7.62, 7.482], [1.148, 4.903, 8.905], [6.051, 9.574, 5.884]]}}, "structure_relaxed_by_dft": {"cubic_cell_side_angstrom": 10.34, "positions_angstrom": {"Al": [[9.455, 7.549, 0.655], [1.842, 6.583, 1.947], [5.801, 5.736, 7.228], [5.072, 1.617, 9.062], [9.043, 5.29, 1.852], [10.309, 3.458, 3.882], [6.957, 8.056, 6.193], [3.771, 3.925, 7.313], [9.858, 1.094, 5.08], [0.133, 2.129, 1.623], [7.917, 8.725, 3.096], [0.629, 3.353, 9.264], [3.024, 2.192, 0.872], [8.037, 5.331, 4.986], [4.856, 9.383, 7.335], [3.981, 7.098, 8.744], [6.756, 5.741, 10.277], [7.872, 1.498, 2.599], [5.738, 3.045, 0.992], [9.332, 8.951, 8.659], [2.144, 9.228, 8.133], [4.435, 9.658, 0.277], [6.471, 4.345, 3.064], [8.245, 1.786, 9.644], [0.9, 6.491, 8.348], [8.15, 3.924, 8.1], [0.492, 9.475, 2.858], [6.957, 0.898, 6.702], [9.362, 9.088, 5.979]], "B": [[4.255, 6.509, 0.878], [3.203, 8.792, 2.882], [7.098, 8.837, 0.607], [2.533, 2.133, 3.48], [0.429, 0.808, 8.785], [1.934, 2.715, 5.639], [10.065, 5.308, 6.134], [4.017, 5.474, 3.049], [6.119, 3.248, 5.605]], "Ca": [[5.042, 0.429, 4.02], [2.113, 8.06, 5.537]], "O": [[3.907, 8.902, 9.112], [6.157, 9.686, 0.196], [8.773, 1.579, 1.062], [2.773, 1.922, 4.839], [5.179, 6.652, 10.164], [4.705, 6.299, 2.127], [4.115, 3.523, 0.796], [0.544, 2.497, 5.458], [9.742, 3.765, 2.182], [3.949, 2.612, 8.316], [3.872, 9.103, 1.776], [8.248, 8.191, 4.79], [0.496, 6.29, 6.578], [9.383, 0.433, 8.992], [9.479, 8.59, 2.215], [2.675, 5.687, 3.208], [3.638, 8.922, 4.128], [2.941, 6.649, 0.523], [9.919, 5.004, 4.75], [1.468, 2.922, 3.096], [8.271, 8.438, 7.326], [8.617, 0.419, 6.087], [0.706, 1.978, 8.184], [2.346, 7.419, 8.027], [0.163, 6.333, 1.631], [7.637, 2.277, 7.757], [5.771, 0.408, 8.013], [6.906, 5.149, 8.579], [4.154, 5.52, 7.928], [7.875, 5.533, 3.215], [4.83, 4.61, 3.682], [3.362, 1.597, 2.568], [0.376, 9.046, 7.188], [5.405, 4.079, 6.439], [8.946, 4.789, 6.773], [4.006, 0.973, 0.017], [8.385, 6.122, 0.44], [0.782, 0.604, 2.124], [1.834, 8.259, 2.725], [0.168, 9.791, 4.62], [5.982, 1.904, 5.567], [2.363, 3.771, 6.312], [6.575, 4.565, 1.211], [6.486, 2.156, 10.032], [8.262, 8.678, 10.171], [6.866, 6.299, 5.893], [1.335, 2.613, 0.389], [9.149, 2.011, 3.77], [9.15, 3.398, 9.463], [7.28, 0.003, 3.216], [7.094, 3.839, 4.805], [1.352, 10.267, 9.258], [6.432, 2.537, 2.572], [6.994, 8.077, 1.753], [10.321, 7.609, 9.406], [3.203, 9.601, 6.769], [5.43, 7.605, 7.473], [1.125, 4.919, 8.914], [6.067, 9.575, 5.924]]}}, "run_times": ["melt and quench on the learned potential PET-MAD-S 1.6 (with VASP's single points, to correct its pressure), 6 runs (99 atoms): 5,224 to 6,038 s each on 4 vCPUs (AMD EPYC).", "r²SCAN+rVV10 relaxation in VASP, 6 runs (99 atoms): 237 to 1,113 s each on 16 vCPUs (AMD EPYC, Intel Xeon).", "r²SCAN response to a field in VASP, 4 runs (99 atoms): 608 to 1,198 s each on 16 vCPUs (AMD EPYC, Intel Xeon).", "r²SCAN+rVV10 force constants in VASP, 4 runs (99 atoms): 351 to 543 s each on 16 vCPUs (AMD EPYC).", "r²SCAN+rVV10 elastic constants in VASP, 6 runs (99 atoms): 620 to 1,027 s each on 16 vCPUs (AMD EPYC, Intel Xeon).", "HSE06 levels in VASP, 4 runs (99 atoms): 94 to 122 s each on 16 vCPUs (AMD EPYC, Intel Xeon).", "r²SCAN optical spectrum in VASP, 4 runs (99 atoms): 240 to 527 s each on 16 vCPUs (AMD EPYC, Intel Xeon)."]}